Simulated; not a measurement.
{"formula": "LaAgTeSe", "space_group": "P2_1/c", "property": "spin–orbit splittings at the band edges", "method": {"name": "r²SCAN with spin–orbit coupling", "program": "dft", "known_error": "In our tests on 11 semiconductors with no atom heavier than tellurium, r²SCAN's split-off energies were typically 5% under the measured ones (in Carrier and Wei, arXiv:cond-mat/0403409), while its gaps are usually too narrow, and its spin splittings have had only one test against measurement (Sakano et al., arXiv:1205.3005)."}, "notes": ["The bands, and so the gap, were made self-consistent with spin–orbit coupling, with no atom moved.", "The crystal has an inversion, which with time reversal keeps every level twofold, so no band's spins are split.", "The remaining notes are on the crystal's structure and ground state.", "r²SCAN+rVV10 puts Cu's and Ag's filled d levels too high, so such a compound's gap is typically 0.6 to 1.1 eV too narrow, and can close.", "With spin–orbit coupling a gap in r²SCAN+rVV10 is usually too narrow, so it needn't be nearer the real one than the gap without."], "caution": "Some of these results are doubtful; see the notes after them.", "values": {"r²SCAN_gap_without_the_coupling_eV": 0.93, "r²SCAN_gap_with_the_coupling_eV": 0.76, "valence_top_at": "Γ", "conduction_bottom_at": "Γ", "valence_spin_splitting_meV": 0, "valence_spin_splitting_coefficient_α_eV_Å": 0, "conduction_spin_splitting_meV": 0, "conduction_spin_splitting_coefficient_α_eV_Å": 0}, "structure": {"cell": {"a": 6.791, "b": 7.99, "c": 7.862, "beta": 95.3}, "sites": [["Ag", "4e", 0.0506, 0.1728, 0.0324], ["La", "4e", 0.3396, 0.5331, 0.2164], ["Te", "4e", 0.1354, 0.5909, 0.7872], ["Se", "4e", 0.4269, 0.2273, 0.9965]], "relaxed_in": "r²SCAN+rVV10", "starting_structure": "a guess, made by putting other elements into another crystal's structure, and relaxing or resizing it with learned potentials"}, "ground_state": {"method": "r²SCAN+rVV10", "program": "dft", "energy_above_hull_meV_per_atom": 0, "magnetic_order": "none"}, "notes_on_the_results": {"notes": ["Without the coupling, the valence edge at Γ has three levels within 453 meV. With it, the second pair of levels there lies 232 meV lower than the first, and the third 817 meV lower. The closest fit to one threefold level has a split-off energy of 596 meV. That doesn't count as a value, since levels so far apart may be unrelated, and fit by chance.", "Without the coupling, the conduction edge isn't a threefold level that lies clear of the other bands, so it gets no split-off energy."]}, "run_times": {"this_property": ["r²SCAN single point (16 atoms, 24 k-points): 20 s on 4 vCPUs (AMD EPYC).", "r²SCAN single point (16 atoms, 90 k-points): 13 s on 16 vCPUs (AMD EPYC).", "r²SCAN single point with band energies (16 atoms, 60 k-points, bands at 123 k-points): 43 s on 16 vCPUs (AMD EPYC).", "r²SCAN single point with band energies (16 atoms, 60 k-points, bands at 5 k-points): 31 s on 4 vCPUs (AMD EPYC).", "r²SCAN+SOC single point with band energies (16 atoms, 36 k-points, with a search for the band edges over many further k-points): 54 s on 16 vCPUs (AMD EPYC).", "Together these used 33 vCPU-minutes."]}}